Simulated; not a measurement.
{"formula": "YCu3Te3", "space_group": "R-3", "property": "orbital make-up of the electronic states", "method": {"name": "r²SCAN, with Löwdin's projections of the states", "program": "our DFT code", "known_error": "In our tests on 61 crystals, our DFT code and VASP agreed within 0.05 eV on a centre and 1 point on a share nine times in ten, but another choice of orbitals often changes a share by 10 to 60% of itself, and typically moves a centre by 0.1 eV, or by 0.3 for an early metal's d and 0.7 for a metal's p."}, "notes": ["Our DFT code projects the states on free atoms' orbitals, made orthogonal by Löwdin's method, and our own script averages over energy, so counts and shares are approximate.", "A shell's centre is the mean energy of the middle 80% of its filled states, over all its element's atoms, and its marks are the means around their 10% and 90% points. Its count includes its share of the bonds, so a formally empty shell has one too.", "Energies are from the valence-band top, and states are counted down to −12 eV, or −17 for Y 4d, Te 5s and Te 5p. A shell may have gaps between its marks, so its centre is a mean and needn't be a level. Weight in a distant band can pull a mark far out, and the centre too.", "The shares of the highest filled and the lowest empty state are means over any states that are degenerate with them. Those within 0.3 eV can differ, since a flatter band nearby can outweigh that state.", "The rest of the states lies in shells that aren't named, such as most elements' outer s, or in no orbital, as between the atoms. Most metals' empty p shells aren't projected on, so their neighbours' counts and shares take in part of that weight.", "The d shell of Y is wide enough to take in part of the neighbours' states, so its weight in the filled states can be too high.", "These states are calculated without spin–orbit coupling, which would split Te 5p.", "The remaining notes are on the crystal's structure and ground state.", "r²SCAN puts Cu's and Ag's filled d levels too high, so such a compound's gap is typically 0.6 to 1.1 eV too narrow, and can close.", "With spin–orbit coupling a gap in r²SCAN is usually too narrow, so it needn't be nearer the real one than the gap without."], "caution": "The crystal's structure or ground state is in some doubt; see the notes after the results.", "values": {"filled_shells": {"Y 4d": {"electrons_per_atom": 2.0, "centre_eV": null, "lower_mark_eV": null, "upper_mark_eV": -1.1}, "Cu 3d": {"electrons_per_atom": 9.8, "centre_eV": -2.7, "lower_mark_eV": -4.0, "upper_mark_eV": -1.6}, "Te 5s": {"electrons_per_atom": 1.7, "centre_eV": -12.04, "lower_mark_eV": -12.5, "upper_mark_eV": -8.9}, "Te 5p": {"electrons_per_atom": 4.7, "centre_eV": -3.63, "lower_mark_eV": -5.6, "upper_mark_eV": -1.1}}, "shares_within_0.3_eV_of_the_valence_band_top_percent": {"Te 5p": 64, "Cu 3d": 28, "Y 4d": 4, "Te 5s": 1, "the rest": 3}, "shares_within_0.3_eV_of_the_conduction_band_bottom_percent": {"Y 4d": 67, "Te 5p": 10, "Cu 3d": 6, "Te 5s": 1, "the rest": 15}, "shares_of_the_highest_filled_state_percent": {"Te 5p": 70, "Cu 3d": 27, "Y 4d": 1, "the rest": 1}, "shares_of_the_lowest_empty_state_percent": {"Y 4d": 76, "Te 5p": 7, "Cu 3d": 6, "the rest": 11}}, "structure": {"cell": {"a": 7.406, "c": 21.116}, "sites": [["Y", "6c", 0, 0, 0.163], ["Cu", "18f", 0.0216, 0.3706, 0.6271], ["Te", "18f", 0.0069, 0.3207, 0.4173]], "relaxed_in": "r²SCAN", "starting_structure": "a calculated one from the Materials Project"}, "ground_state": {"method": "r²SCAN", "program": "our DFT code", "energy_above_hull_meV_per_atom": 45, "magnetic_order": "none"}, "notes_on_the_results": {"notes": ["Part of Y 4d lies far down, among the s bands, which pull its lower mark down to −9.5 eV, and can pull its centre too, which comes out at −3.39 eV, so neither is given as a value.", "The remaining notes are on the crystal's structure and ground state.", "Another structure of this formula, one built by analogy with a form of ErCu₃Te₃, in space group Pnnm, lies 30 meV per atom below the crystal."]}, "run_times": {"this_property": ["Our DFT code, r²SCAN single point with density of states (14 atoms, 5×5×5 k-mesh, 9×9×9 k-mesh for the density of states): 41 s on 16 vCPUs (AMD EPYC)."]}}